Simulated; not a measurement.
{"formula": "C18H15NO4", "space_group": "P-1", "property": "band gap", "method": {"name": "HSE06, without phonons or spin–orbit coupling, but for the values that name the coupling", "program": "dft", "known_error": ""}, "notes": ["HSE06's band edges were sought on its k-mesh, at points where the ground state's bands lie at or near their edges, and where its own levels pointed to a narrower gap. So a place that symmetry doesn't fix is usually taken from those bands, and is only rough.", "Coordinates of k are in the reciprocal axes of the conventional cell."], "structure": {"cell": {"a": 5.643, "b": 7.952, "c": 15.499, "alpha": 101.34, "beta": 96.04, "gamma": 91.63}, "sites": [["C", "2i", -0.0022, 0.2397, 0.2006], ["C", "2i", 0.0173, 0.6868, 0.1313], ["C", "2i", 0.0317, 0.9142, 0.3683], ["C", "2i", 0.0447, 0.1891, 0.7122], ["C", "2i", 0.061, 0.6082, 0.6442], ["C", "2i", 0.0758, 0.3621, 0.2767], ["C", "2i", 0.091, 0.7992, 0.2163], ["C", "2i", 0.1246, 0.2114, 0.1272], ["C", "2i", 0.1761, 0.6938, 0.0651], ["C", "2i", 0.249, 0.0117, 0.3793], ["C", "2i", 0.2887, 0.4558, 0.2773], ["C", "2i", 0.3068, 0.8959, 0.2295], ["C", "2i", 0.3364, 0.3085, 0.1289], ["C", "2i", 0.381, 0.7928, 0.0836], ["C", "2i", 0.3893, 0.0026, 0.3105], ["C", "2i", 0.4182, 0.4302, 0.2052], ["C", "2i", 0.4393, 0.186, 0.979], ["C", "2i", 0.5044, 0.2315, 0.4725], ["H", "2i", 0.0076, 0.6932, 0.5987], ["H", "2i", 0.0313, 0.4761, 0.6069], ["H", "2i", 0.0724, 0.0765, 0.5762], ["H", "2i", 0.0576, 0.1159, 0.0697], ["H", "2i", 0.1278, 0.6163, -0.0004], ["H", "2i", 0.1669, 0.837, 0.8033], ["H", "2i", 0.2121, 0.2642, 0.7225], ["H", "2i", 0.2519, 0.6322, 0.6646], ["H", "2i", 0.3515, 0.5551, 0.3346], ["H", "2i", 0.3305, 0.8352, 0.5363], ["H", "2i", 0.3877, 0.6135, 0.9313], ["H", "2i", 0.4186, 0.4942, 0.7945], ["H", "2i", 0.4443, 0.9231, 0.6839], ["H", "2i", 0.4797, 0.3184, 0.4261], ["H", "2i", 0.4879, 0.6971, 0.4598], ["O", "2i", 0.1678, 0.4074, 0.8825], ["O", "2i", 0.2786, 0.0746, 0.9568], ["O", "2i", 0.3043, 0.1129, 0.4606], ["O", "2i", 0.45, 0.8915, 0.1641], ["N", "2i", 0.4738, 0.2976, 0.058]], "relaxed_in": "r²SCAN+rVV10", "starting_structure": "a measured one from the Crystallography Open Database"}, "values": {"band_gap_eV": 2.71, "gap_type": "indirect", "valence_top_at": "zone-boundary point k = (0, 0.5, −0.5)", "conduction_bottom_at": "zone-boundary point k = (0.5, 0, −0.5)", "least_direct_gap_eV": 2.86, "least_direct_gap_at": "near k = (−0.51, 0.24, 0.34)", "band_gap_with_spin_orbit_eV": 2.71}, "ground_state": {"method": "r²SCAN+rVV10", "program": "dft", "energy_above_hull_meV_per_atom": 211, "band_gap_eV": 2.04, "magnetic_order": "none"}, "notes_on_the_results": {"notes": ["Spin–orbit coupling doesn't change the gap in r²SCAN on this structure, and so is taken not to change HSE06's."]}, "run_times": {"this_property": ["HSE06 single point with band energies (76 atoms, 18 k-points, bands at 7 k-points): 93 s on 32 vCPUs (Intel Xeon).", "r²SCAN single point, 2 runs (76 atoms): 26 s (18 k-points) and 69 s (60 k-points) on 16 vCPUs (Intel Xeon).", "r²SCAN single point with band energies, 3 runs (76 atoms, 18 k-points): from 9 s (bands at 15 k-points) to 22 s (bands at 59 k-points) on 16 vCPUs (AMD EPYC), summing to 53 s.", "r²SCAN+SOC single point with band energies (76 atoms, 18 k-points, with a search for the band edges over many further k-points): 75 s on 16 vCPUs (Intel Xeon).", "Together these used 1.8 vCPU-hours.", "Of these, the runs added for a study of the band edges with spin–orbit coupling (methods run: r²SCAN, r²SCAN+SOC) used 59 vCPU-minutes.", "A calculation may also rest on runs that weren't added for it."]}}